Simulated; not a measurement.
{"formula": "FeCo14Ir", "space_group": "Amm2", "property": "Mössbauer parameters", "of": {"nucleus": "193Ir"}, "method": {"name": "r²SCAN", "program": "dft", "known_error": "These runs use the DFT code's usual PAW data, as the ground state did."}, "notes": ["The hyperfine field rests on the calculated magnetic order, leaves out its orbital and dipolar parts, which can be as large, and isn't given as a value. It has hardly been tested at this nucleus, and may be several times off.", "Spin–orbit coupling is left out, which can move the gradients at and beside Ir. In our tests it moved some heavy elements' by next to nothing, and Bi's in Bi₂Se₃ by over half.", "The gradients are those of the magnetic state, whose order, uneven filling of the orbitals or slight distortion can give a site a gradient or an asymmetry that the structure's symmetry forbids.", "The remaining notes are on the crystal's structure and ground state.", "r²SCAN puts the magnetic metals Cr, Fe and Co too low in energy beside many of their compounds, so one that has been made can seem unstable, most of all where that element is among its competing phases.", "r²SCAN can give a metal moments that are too large, or that the real one lacks, and can choose the wrong order."], "structure": {"cell": {"a": 8.162, "b": 5.018, "c": 8.667}, "sites": [["Fe", "2a", 0, 0, 0], ["Co", "2b", 0.5, 0, 0.1646], ["Co", "2b", 0.5, 0, 0.6662], ["Co", "4c", 0.2518, 0, 0.8289], ["Co", "4c", 0.2498, 0, 0.3281], ["Co", "4d", 0, 0.2492, 0.25], ["Co", "4e", 0.5, 0.2492, 0.914], ["Co", "8f", 0.2591, 0.2507, 0.0823], ["Ir", "2a", 0, 0, 0.5008]], "relaxed_in": "r²SCAN", "starting_structure": "a calculated one from the Alexandria database"}, "values": {"sites": {"Ir": {"isomer_shift_mm_per_s": 1.27, "quadrupole_splitting_mm_per_s": 0.91, "Vzz_1e21_V_per_m2": 5.59, "asymmetry": 0.58, "Vzz_axis": "along a", "contact_hyperfine_field_T": null}}}, "ground_state": {"method": "r²SCAN", "program": "dft", "energy_above_hull_meV_per_atom": 42, "magnetic_order": "ferromagnetic"}, "notes_on_the_results": {"notes": ["The parameters are for atoms at rest. Velocities are for the γ ray of 73 keV. The splitting has the sign of eQVzz, for the ground level's tabulated quadrupole moment Q of +751 mb (Stone, IAEA, INDC(NDS)-0833, 2021).", "At Ir the calculation gives a contact hyperfine field of −88.5 T, counted as positive along the crystal's net spin moment.", "By Löwdin's projections in the DFT code, Ir's d orbitals hold 8.15 electrons, and dxy + dx²−y² − (dxz + dyz)/2 − dz² is +0.02, with z along the axis of Vzz. These counts move charge from anions to cations, so they compare only between sites with like neighbours, and to about 0.03 electron. A positive imbalance makes Vzz more positive, but uneven p orbitals, which aren't counted, often outweigh it.", "The isomer shift is against Ir metal, from the density at the nucleus by a straight line that is fitted to the measured shifts of 7 sites. So few sites make the known error itself unsure, and five of them are complex ions, which we calculated in salts of our own choice."]}, "run_times": {"this_property": ["r²SCAN single point with electric field gradients (16 atoms, 1,024 k-points, spin-polarised): 4.2 min on 16 vCPUs (Intel Xeon).", "r²SCAN single point with electric field gradients on a coarser k-mesh as a check (16 atoms, 480 k-points, spin-polarised): 3.2 min on 16 vCPUs (Intel Xeon).", "r²SCAN single point (16 atoms, 1,200 k-points, spin-polarised): 6.1 min on 16 vCPUs (Intel Xeon).", "Together these used 3.6 vCPU-hours."]}}